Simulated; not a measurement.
{"title": "HF breaking the Si–Ge dimer bond of (*Ge)₂(*GeH)SiF, on Si₀.₅Ge₀.₅(100)-(2×1), with one H on each dimer atom, at site 4", "sort": "cleavage of a dimer bond", "process": "chemical etching, by neutral molecules or atoms in a vacuum, with no ions, light or solvent", "equation": "(*Ge)₂(*GeH)SiF + HF(g) → (*Ge)₂SiF₂ + *GeH₂", "notation": "A star marks an atom that is bound to the rest of the solid, a dot a dangling bond, and (g) one molecule or atom in the gas.", "surface": "Si₀.₅Ge₀.₅(100)-(2×1), with one H on each dimer atom. On the reacting Si atom, F took the place of H.", "molecules": ["HF, hydrogen fluoride"], "series": [{"series": "A molecule breaks one of a surface atom's bonds (the etchant: HF; the surface: Si₀.₅Ge₀.₅(100)-(2×1), with one H on each dimer atom; the site: 4; the bond: to *GeH (a dimer bond); the atom's end groups: F; the atom's bonds to the solid: 3)", "what_changes": "the proton's relay", "here": "none"}, {"series": "A molecule breaks one of a surface atom's bonds (the etchant: HF; the proton's relay: none; the surface: Si₀.₅Ge₀.₅(100)-(2×1), with one H on each dimer atom; the site: 4; the atom's end groups: F; the atom's bonds to the solid: 3; the kind of bond: one to the solid)", "what_changes": "the bond", "here": "to *GeH (a dimer bond)"}, {"series": "A molecule breaks one of a surface atom's bonds (the etchant: HF; the proton's relay: none; the surface: Si₀.₅Ge₀.₅(100)-(2×1), with one H on each dimer atom; the site: 4; the bond: to *GeH (a dimer bond); the atom's bonds to the solid: 3)", "what_changes": "the atom's end groups", "here": "F"}, {"series": "A molecule breaks one of a surface atom's bonds (the etchant: HF; the proton's relay: none; the atom's end groups: F; the atom's bonds to the solid: 3; the kind of bond: one to the solid)", "what_changes": "the surface and its site, and where an atom has unlike bonds the one that breaks", "here": "Si₀.₅Ge₀.₅(100)-(2×1), with one H on each dimer atom; site 4; (*Ge)₂(*GeH)SiF; bond to *GeH (a dimer bond)"}, {"series": "A molecule breaks one of a surface atom's bonds (the etchant: HF; the proton's relay: none; the surface: Si₀.₅Ge₀.₅(100)-(2×1), with one H on each dimer atom; the site: 4; the atom's end groups at first: F; the kind of bond: one to the solid; the earlier steps' gas: HF)", "what_changes": "the number of earlier steps on that atom, and where an atom has unlike bonds the one that breaks", "here": "0, (*Ge)₂(*GeH)SiF, bond to *GeH (a dimer bond)"}], "method": {"slab": "The slab was cut from the bulk crystal, with 7 atomic layers and an H-capped back. The lowest 2 layers and their H are held. For this record DFT relaxed all but the 32 held atoms of the slab's 80 (Ge₂₈Si₂₈H₂₃F), in a periodic cell of 11.07 by 11.07 Å at 90° (1.22 nm²) that is 25 Å high.", "dft": "Plane-wave PAW DFT, with a cutoff of 570 eV (around which the plane waves fade out), a 2×2 mesh of k-points shifted from Γ by 0.5 and 0.5 of a step, Gaussian smearing of 0.01 eV and a dipole correction. Each gas is one molecule in a box, at the same cutoff. Structures were converged on r²SCAN+rVV10's own forces, to 0.03 eV/Å unless a doubt says otherwise, by our optimiser, in which a learned potential only chooses the next point. Each energy is then a single point with a search for lower electronic states, magnetic ones included. The values in HSE06-D3(BJ), rev-vdW-DF2, RPBE and ωB97M-V are such single points on r²SCAN+rVV10's structures, and not those methods' own minima or saddles. RPBE has no dispersion term, so can put a state that dispersion binds, as it does a large adsorbed molecule, far too high.", "search": "Paths were searched with the potential PET-MAD (PET-MAD-S 1.6, learned from r²SCAN without spin), with D3(BJ) added. From 1 choice of reacting atoms it relaxed 102 poses with the bonds half made, tried to climb from 8 of them to saddles, and drove the bonds from 10 other starts, and found 14 paths, repeats included. 2 of the lowest paths were then tried in DFT. The record gives one that runs downhill from the gas if there is one, and otherwise the lowest, preferring those without side reactions. Each saddle has a negative curvature in DFT, and was followed down on both sides. A lower path, or another reaction altogether, may exist. Any barrier between the gas and the path's start wasn't searched for in DFT. Beside those counts, a second search from 24 new starts, with another learned potential, offered DFT one further path. The path that is given came from it. The lowest product was also sought by a second search, from new starts. DFT also relaxed an adsorbed form that an earlier search had met on this surface, for this step or another. That gave the adsorbed complex.", "zero_point_terms": "They are harmonic, from the vibrations of 10 atoms at and around the reacting bonds, with all the others held.", "warnings": "The optimiser's points go through the program's interface for dynamics, which can warn of a trajectory's energy whenever the search jumps to an unrelated structure. A real change of electronic state at a given structure shows against its single point, and is then listed as a doubt."}, "known_errors": ["Where 17 saddles from the same search were set against experiments, mostly for small molecules on silicon and metals, r²SCAN+rVV10's energy from the gas was off by 0.38 eV on average (70% of their mean size), and too low in 16. Against seven measured activation energies of eliminations from silanes, halodisilanes and germanes in the gas, r²SCAN+rVV10 with zero-point terms was off by 0.18 eV on average (8%), and missed our mark on the changes between like reactions (0.28 eV off, or about 100% of their mean size). On those molecules ωB97M-V (7%) and CCSD(T) (5%) met our marks. The highest step of one atom's removal didn't predict the measured activation energies of eight whole etches of Si and SiO₂, and missed our mark. Three of those, all by halogens or their atoms, had a stage for which no path to a stable product was found, and the other five were off by 0.8 eV on average (about 80%).", "In a random 44 steps with a whole barrier, a harder search from another seed moved that by a mean 0.04 eV (3%), and lowered no highest saddle by over 0.05 eV, but in two it found only a barrier 0.3 or 0.5 eV (5 or 48%) higher. Of eight with a partial or stray path, it lowered one by 1.05 eV (75% of those barriers' mean). Of 11 with no barrier, it gave a saddle in one. ", "Energies are electronic ones, extrapolated to no smearing, with no zero-point, thermal or entropy terms and no spin–orbit coupling. They hold for this slab and coverage, and the slab's size wasn't varied for this case."], "doubts": ["The alloy is one random arrangement, with each layer half Ge and every dimer Si–Ge, whereas Ge gathers at a real face."], "reacting_bonds": {"mechanism_searched": "The reacting Si atom gains F, and the Ge atom from which it parts gains H.", "site_and_mechanism": "directly", "bonds_to_form": ["Si53–F81", "Ge50–H82"], "bonds_to_break": ["F81–H82", "Si53–Ge50"]}, "outcome": "One saddle was found on the path.", "values": [{"quantity": "barrier", "definition": "The energy of the saddle less that of the adsorbed complex. The path itself starts 0.21 eV above the latter, and no barrier between those two was calculated.", "eV": {"r²SCAN+rVV10": 1.37, "HSE06-D3(BJ)": 1.47, "rev-vdW-DF2": 1.3, "RPBE": 1.39, "ωB97M-V": 1.51}, "agreement": "The slab's 4 methods with dispersion span 0.21 eV, or 15% of r²SCAN+rVV10's value.", "zero_point_term_to_add_eV": {"r²SCAN+rVV10": -0.08}}, {"quantity": "saddle's energy from the gas", "definition": "The energy of the saddle less that of the reactants apart. It's negative where the saddle lies below the gas's level.", "eV": {"r²SCAN+rVV10": 1.0, "HSE06-D3(BJ)": 1.15, "rev-vdW-DF2": 0.97, "RPBE": 1.32, "ωB97M-V": 1.15}, "agreement": "The slab's 4 methods with dispersion agree on the sign, and span 0.18 eV, or 18% of r²SCAN+rVV10's value. RPBE, without dispersion, has the same sign as r²SCAN+rVV10.", "zero_point_term_to_add_eV": {"r²SCAN+rVV10": -0.02}}, {"quantity": "reverse barrier", "definition": "The energy of the saddle less that of the path's end.", "eV": {"r²SCAN+rVV10": 2.47, "HSE06-D3(BJ)": 2.43, "rev-vdW-DF2": 2.26, "RPBE": 2.19, "ωB97M-V": 2.67}, "agreement": "The slab's 4 methods with dispersion span 0.41 eV, or 17% of r²SCAN+rVV10's value.", "zero_point_term_to_add_eV": {"r²SCAN+rVV10": -0.04}}, {"quantity": "adsorption energy", "definition": "The energy of the adsorbed complex less that of the reactants apart. It's negative where the gas binds, before it reacts. Only places near the reacting sites were searched.", "eV": {"r²SCAN+rVV10": -0.38, "HSE06-D3(BJ)": -0.32, "rev-vdW-DF2": -0.33, "RPBE": -0.07, "ωB97M-V": -0.36}, "agreement": "The slab's 4 methods with dispersion agree on the sign, and span 0.06 eV, or 16% of r²SCAN+rVV10's value. RPBE, without dispersion, has the same sign as r²SCAN+rVV10.", "zero_point_term_to_add_eV": {"r²SCAN+rVV10": 0.07}}, {"quantity": "reaction energy", "definition": "The energy of the path's end less that of the reactants apart. It's negative where the step releases energy. The product is the minimum in which this path ends, and may not be the lowest.", "eV": {"r²SCAN+rVV10": -1.48, "HSE06-D3(BJ)": -1.28, "rev-vdW-DF2": -1.29, "RPBE": -0.87, "ωB97M-V": -1.52}, "agreement": "The slab's 4 methods with dispersion agree on the sign, and span 0.24 eV, or 16% of r²SCAN+rVV10's value. RPBE, without dispersion, has the same sign as r²SCAN+rVV10.", "zero_point_term_to_add_eV": {"r²SCAN+rVV10": 0.03}}], "rate_constants": {"about": "log₁₀ of rates in s⁻¹ over one saddle at one site, by harmonic transition-state theory. Each takes its method's energies, and r²SCAN+rVV10's quantum vibrations of the atoms that the zero-point terms cover, with those under 50 cm⁻¹ raised to that. The spread is that of the methods with dispersion. It isn't the whole error, since tunnelling, other paths, anharmonic motion and the other atoms' entropy are left out. None is given where a barrier is too low for the theory, or from a molecule that the method binds by under 3kT. They haven't been checked against measurements, and aren't rates of growth or etching.", "tables": [{"of": "From the gas over the saddle. It's for a free site and an ideal gas at 1 Torr, and holds while adsorbed molecules mostly desorb again. None is given where they would mostly fill the site.", "rates": [{"celsius": 25, "log10_per_second": {"r²SCAN+rVV10": -13.3, "HSE06-D3(BJ)": -15.9, "rev-vdW-DF2": -12.9, "RPBE": -18.8, "ωB97M-V": -15.8}, "spread_in_decades": 3.0}, {"celsius": 250, "log10_per_second": {"r²SCAN+rVV10": -6.2, "HSE06-D3(BJ)": -7.7, "rev-vdW-DF2": -6.0, "RPBE": -9.3, "ωB97M-V": -7.7}, "spread_in_decades": 1.7}, {"celsius": 600, "log10_per_second": {"r²SCAN+rVV10": -2.3, "HSE06-D3(BJ)": -3.2, "rev-vdW-DF2": -2.2, "RPBE": -4.2, "ωB97M-V": -3.2}, "spread_in_decades": 1.0}]}, {"of": "From the adsorbed complex over the saddle. The molecule can desorb instead, so this doesn't rank gases by how readily they react.", "rates": [{"celsius": 25, "log10_per_second": {"r²SCAN+rVV10": -9.5, "HSE06-D3(BJ)": -11.2, "rev-vdW-DF2": -8.3, "RPBE": null, "ωB97M-V": -11.9}, "spread_in_decades": 3.6}, {"celsius": 250, "log10_per_second": {"r²SCAN+rVV10": -0.1, "HSE06-D3(BJ)": -1.1, "rev-vdW-DF2": 0.6, "RPBE": null, "ωB97M-V": -1.5}, "spread_in_decades": 2.1}, {"celsius": 600, "log10_per_second": {"r²SCAN+rVV10": 4.9, "HSE06-D3(BJ)": 4.3, "rev-vdW-DF2": 5.3, "RPBE": null, "ωB97M-V": 4.1}, "spread_in_decades": 1.2}]}, {"of": "Backwards from the path's end over the saddle.", "rates": [{"celsius": 25, "log10_per_second": {"r²SCAN+rVV10": -28.5, "HSE06-D3(BJ)": -27.8, "rev-vdW-DF2": -24.9, "RPBE": -23.7, "ωB97M-V": -31.7}, "spread_in_decades": 6.8}, {"celsius": 250, "log10_per_second": {"r²SCAN+rVV10": -10.6, "HSE06-D3(BJ)": -10.2, "rev-vdW-DF2": -8.6, "RPBE": -7.9, "ωB97M-V": -12.5}, "spread_in_decades": 3.9}, {"celsius": 600, "log10_per_second": {"r²SCAN+rVV10": -1.1, "HSE06-D3(BJ)": -0.8, "rev-vdW-DF2": 0.1, "RPBE": 0.6, "ωB97M-V": -2.2}, "spread_in_decades": 2.3}]}]}, "notes": ["A separate search over sites and conformers found no product of this equation alone that lies more than 0.05 eV below this path's."], "states": {"about": "All of these are r²SCAN+rVV10's, unless a key names another method. An atom's number is its place in the cell, and a bonded neighbour is any atom within about 1.3 times the sum of the covalent radii, which at a saddle can be a mere contact. Energies count from the surface before the step, with any arriving gas far away. An imaginary wavenumber is from DFT's curvature along a direction that the optimiser's model gave, so its size is a lower limit. Stiff vibrations are the harmonic ones above 1300 cm⁻¹, of the atoms around the reacting bonds alone. Bader's charges are left out where their basins were doubtful, and on a slab with covalent bonds between like atoms, where their signs can mislead. Löwdin's are on another scale, and are too positive by the electrons that their orbitals miss, as their mean shows. A slab's gap and edges are those of the whole thin slab at its k-points, surface states and underside included, so they aren't the material's own. Those points omit Γ, so they can overstate even the slab's gap, and serve only to compare states. Where a molecule has no bound empty level, its LUMO is a state of its box. The dipole is the whole cell's, and is positive where its positive end is on top.", "in_order": [{"state": "the surface before the step", "is": "a minimum", "lengths_Å": {"Si53–Ge50": 2.45}, "stiff_vibrations_per_cm": [2067], "bonded_neighbours_Å": {"Ge50": "H74 1.54, Si47 2.40, Si42 2.40, Si53 2.45", "Si53": "F80 1.61, Ge46 2.38, Ge45 2.39, Ge50 2.45"}, "loewdin_charges_e": {"Ge50": -0.01, "Si53": 0.76, "mean of all atoms": 0.03}, "gap_eV": {"r²SCAN+rVV10": 1.64, "HSE06-D3(BJ)": 2.03}, "band_edges_from_the_vacuum_eV": {"r²SCAN+rVV10": {"highest_filled": -5.22, "lowest_empty": -3.59}, "HSE06-D3(BJ)": {"highest_filled": -5.45, "lowest_empty": -3.41}}, "dipole_e_Å": -0.1}, {"state": "the arriving gas", "is": "a molecule of HF", "lengths_Å": {"F81–H82": 0.92}, "stiff_vibrations_per_cm": [4095], "bonded_neighbours_Å": {"F81": "H82 0.92", "H82": "F81 0.92"}, "loewdin_charges_e": {"F81": -0.46, "H82": 0.53, "mean of all atoms": 0.04}, "homo_lumo_gap_eV": {"r²SCAN+rVV10": 9.73, "HSE06-D3(BJ)": 10.74}}, {"state": "the adsorbed complex", "is": "a minimum off the path, the lowest that was found with the gas whole, which may lie at another site", "energy_eV": -0.38, "lengths_Å": {"F81–H82": 0.93, "H82–F80": 1.73, "H82–Si53": 2.82}, "stiff_vibrations_per_cm": [2067, 3788], "bonded_neighbours_Å": {"Si53": "F80 1.65, Ge46 2.38, Ge45 2.38, Ge50 2.44", "F80": "Si53 1.65", "F81": "H82 0.93", "H82": "F81 0.93"}, "loewdin_charges_e": {"Si53": 0.7, "F80": -0.47, "F81": -0.47, "H82": 0.49, "mean of all atoms": 0.03}, "gap_eV": {"r²SCAN+rVV10": 1.63, "HSE06-D3(BJ)": 2.03}, "dipole_e_Å": -0.08}, {"state": "the path's start", "is": "a minimum", "energy_eV": -0.16, "lengths_Å": {"Si53–F81": 3.53, "Ge50–H82": 2.77, "F81–H82": 0.93, "Si53–Ge50": 2.45}}, {"state": "the saddle", "is": "a saddle", "energy_eV": 1.0, "lengths_Å": {"Si53–F81": 2.06, "Ge50–H82": 2.08, "F81–H82": 1.0, "Si53–Ge50": 2.98}, "angles_deg": {"H82–F81–Si53": 85, "Ge50–Si53–F81": 71, "F81–H82–Ge50": 156, "Si53–Ge50–H82": 48}, "imaginary_wavenumber_per_cm": 264, "stiff_vibrations_per_cm": [1959, 2556], "bonded_neighbours_Å": {"Ge50": "H74 1.56, Si47 2.39, Si42 2.40, Si53 2.98", "Si53": "F80 1.62, F81 2.06, Ge46 2.37, Ge45 2.38, Ge50 2.98", "F81": "H82 1.00, Si53 2.06", "H82": "F81 1.00"}, "loewdin_charges_e": {"Ge50": -0.2, "Si53": 0.93, "F81": -0.37, "H82": 0.41, "mean of all atoms": 0.03}, "gap_eV": {"r²SCAN+rVV10": 1.65, "HSE06-D3(BJ)": 2.05}, "dipole_e_Å": -0.03}, {"state": "the path's end", "is": "a minimum", "energy_eV": -1.48, "lengths_Å": {"Si53–F81": 1.6, "Ge50–H82": 1.52, "F81–H82": 2.42, "Si53–Ge50": 4.22}, "stiff_vibrations_per_cm": [2068, 2143], "bonded_neighbours_Å": {"Ge50": "H82 1.52, H74 1.54, Si47 2.39, Si42 2.40", "Si53": "F81 1.60, F80 1.60, Ge46 2.37, Ge45 2.37", "F81": "Si53 1.60", "H82": "Ge50 1.52"}, "loewdin_charges_e": {"Ge50": 0.12, "Si53": 1.26, "F81": -0.47, "H82": 0.0, "mean of all atoms": 0.03}, "gap_eV": {"r²SCAN+rVV10": 1.69, "HSE06-D3(BJ)": 2.1}, "dipole_e_Å": -0.11}]}, "structures": {"about": "Positions in Å of the reacting groups and the atoms that hold them, with the vacuum along +z. The minima and saddles are r²SCAN+rVV10's. The slab is periodic in its plane, so two bonded atoms may be printed a cell apart.", "the path's start": "Si42 6.98 6.84 13.86; Ge45 9.63 4.22 13.87; Ge46 12.37 6.99 13.91; Si47 9.78 9.63 13.91; Ge50 8.81 7.79 15.09; Si53 10.54 6.05 15.10; H74 8.42 8.16 16.55; F80 10.94 5.67 16.61; F81 8.15 5.69 17.68; H82 8.33 6.59 17.55", "the saddle": "Si42 6.99 6.86 13.86; Ge45 9.59 4.20 13.82; Ge46 12.39 7.04 13.90; Si47 9.77 9.61 13.93; Ge50 8.77 7.81 15.14; Si53 10.88 5.70 15.14; H74 8.13 8.41 16.43; F80 11.90 4.69 15.90; F81 10.28 6.04 17.08; H82 9.66 6.72 16.68", "the path's end": "Si42 6.95 6.87 13.86; Ge45 9.64 4.18 13.84; Ge46 12.40 6.99 13.93; Si47 9.75 9.66 13.92; Ge50 8.18 8.42 15.23; Si53 11.14 5.43 15.18; H74 7.13 9.45 15.69; F80 12.19 4.38 15.80; F81 10.43 6.05 16.47; H82 8.76 7.79 16.49"}, "run_times": ["r²SCAN+rVV10 relaxation, with the learned potential PET-MAD choosing the steps, 9 runs (80 to 82 atoms): 42 to 129 s each on 16 vCPUs (AMD EPYC, AMD EPYC 9755, Intel Xeon).", "r²SCAN+rVV10 single point, with a search for lower electronic states, 12 runs (80 to 82 atoms): 61 to 281 s each on 16 vCPUs (AMD EPYC, AMD EPYC 9755, Intel Xeon).", "search for the step's paths with the learned potential PET-MAD and D3(BJ) (82 atoms): 870 s on 16 vCPUs (Intel Xeon).", "starts for a second search with the learned potential PET-MAD and D3(BJ) (82 atoms): 169 s on 8 vCPUs (Intel Xeon).", "searches for saddles and their ends with a learned potential, and not DFT (82 atoms): 49 s on one shared H100.", "single points on a second search's paths with the learned potential PET-MAD and D3(BJ) (82 atoms): 26 s on 4 vCPUs (Intel Xeon).", "r²SCAN+rVV10 relaxation of a molecule in the DFT code, with the learned potential PET-MAD choosing the steps (2 atoms): 11 s on 8 vCPUs (AMD EPYC).", "r²SCAN+rVV10 single point of a molecule in the DFT code, with a search for lower electronic states (2 atoms): 17 s on 8 vCPUs (AMD EPYC).", "r²SCAN+rVV10 search for saddles and their ends in the DFT code, with the learned potential PET-MAD choosing the steps (82 atoms): 628 s on 16 vCPUs (Intel Xeon).", "search for the lowest product with the learned potential PET-MAD and D3(BJ) (82 atoms): 213 s on 16 vCPUs (AMD EPYC).", "first guesses at the step's saddles with the learned potential PET-MAD and D3(BJ) (82 atoms): 182 s on 16 vCPUs (Intel Xeon).", "relaxations with a learned potential, and not DFT (82 atoms): 17 s on one shared H100.", "checks of the proposed structures with the learned potential PET-MAD and D3(BJ) (82 atoms): 13 s on 8 vCPUs (AMD EPYC).", "rev-vdW-DF2 single point of a molecule in the DFT code, with a search for lower electronic states (2 atoms): 9 s on 8 vCPUs (AMD EPYC).", "RPBE single point of a molecule in the DFT code, with a search for lower electronic states (2 atoms): 6 s on 8 vCPUs (AMD EPYC).", "HSE06-D3(BJ) single point of a molecule in the DFT code, with a search for lower electronic states (2 atoms): 12 s on 8 vCPUs (AMD EPYC).", "ωB97M-V single point of a molecule in the DFT code, with a search for lower electronic states (2 atoms): 30 s on 8 vCPUs (AMD EPYC).", "rev-vdW-DF2 single point, with a search for lower electronic states (80 atoms): 102 s on 16 vCPUs (Intel Xeon).", "RPBE single point, with a search for lower electronic states (80 atoms): 53 s on 16 vCPUs (AMD EPYC).", "HSE06-D3(BJ) single point, with a search for lower electronic states (80 atoms): 1,024 s on 16 vCPUs (AMD EPYC 9755).", "ωB97M-V single point, with a search for lower electronic states (80 atoms): 4,506 s on 16 vCPUs (AMD EPYC 9755).", "rev-vdW-DF2 single points on 3 structures in the DFT code, with a search for lower electronic states (82 atoms): 295 s on 16 vCPUs (AMD EPYC 9755).", "RPBE single points on 3 structures in the DFT code, with a search for lower electronic states (82 atoms): 277 s on 16 vCPUs (AMD EPYC 9755).", "HSE06-D3(BJ) single points on 3 structures in the DFT code, with a search for lower electronic states (82 atoms): 54 s on one H100.", "ωB97M-V single points on 3 structures in the DFT code, with a search for lower electronic states (82 atoms): 165 s on one H100.", "r²SCAN+rVV10 force constants by finite differences in the DFT code, 4 runs (80 to 82 atoms): 462 to 1,273 s each on 16 vCPUs (AMD EPYC, AMD EPYC 9755).", "r²SCAN+rVV10 force constants by finite differences in the DFT code (2 atoms): 25 s on 8 vCPUs (AMD EPYC)."]}